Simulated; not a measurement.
{"formula": "La8Co3Ir2", "space_group": "C2/m", "property": "relaxed structure and formation energy", "method": {"name": "r²SCAN", "program": "our DFT code", "known_error": "On alloys and other crystals with few anions or none in our tests, it missed measured formation enthalpies by 0.05 eV per atom and volumes by 1.5% on average. Its competing phases and elements may have used any of our builds. Put on one zero, their energies agreed within 0.13 meV per atom in nine of ten, but about one magnetic run in fifty ended in another state."}, "notes": ["A learned potential took the relaxation's first steps, and DFT finished it. No distortion of lower symmetry was looked for, except any that an order of spins or orbitals brings, so the crystal may be unstable against one.", "The values with spin–orbit coupling rest on a further run, with no atom moved. All the others leave it out. In our tests on six compounds, our DFT code and VASP differed by 0.01 eV per atom on average in the coupling's effect on the formation energy.", "The hull is built from a list of measured and predicted phases of these elements, in the same method. Most of those were relaxed by a learned potential and then loosely by DFT, which in a few left the potential's cell as it was.", "In our tests the cohesive energies of 22 transition metals missed by 0.4 eV per atom on average, and a compound carries its elements' errors in proportion.", "The states at the Fermi level are averaged over about 0.1 eV.", "A label such as La1 counts that element's sites, in the structure's order.", "The formation energy is relative to double hcp La, ferromagnetic fcc Co (lower in r²SCAN than its usual form) and fcc Ir.", "Our list of phases has no other structure of this formula, so none was compared.", "r²SCAN puts the magnetic metals Cr, Fe and Co too low in energy beside many of their compounds, so one that has been made can seem unstable, most of all where that element is among its competing phases. In our tests, the formation energies of CoSb, Co₂P, Zr₂Co, HfCo₂, FeGe, FeSi and Cr₃Si lay about 0.1 to 0.2 eV per atom above measured ones, but those of Pt's alloys with Cr or Fe (CrPt₃, FePt, FePt₃ and Fe₃Pt) lay about as far below."], "structure": {"cell": {"a": 13.07, "b": 8.446, "c": 6.908, "beta": 90.9}, "sites": [["La", "4i", 0.1073, 0, 0.6776], ["La", "4i", 0.3912, 0, 0.3417], ["La", "8j", 0.1307, 0.2446, 0.167], ["Co", "2a", 0, 0, 0], ["Co", "4h", 0, 0.2665, 0.5], ["Ir", "4i", 0.2546, 0, 0.0067]], "relaxed_in": "r²SCAN", "before_relaxation": {"source": "a calculated one from the Alexandria database", "space_group": "C2/m", "cell": {"a": 13.11, "b": 8.428, "c": 6.936, "beta": 90.7}, "sites": [["La", "4i", 0.11, 0, 0.6724], ["La", "4i", 0.3863, 0, 0.3402], ["La", "8j", 0.128, 0.2459, 0.1665], ["Co", "2a", 0, 0, 0], ["Co", "4h", 0, 0.2628, 0.5], ["Ir", "4i", 0.2527, 0, 0.0051]]}}, "values": {"formation_energy_eV_per_atom": -0.228, "energy_above_hull_meV_per_atom": 131, "cohesive_energy_eV_per_atom": 4.83, "band_gap_eV": 0.0, "states_at_fermi_level_per_eV_per_atom": 0.66, "unenhanced_sommerfeld_coefficient_mJ_per_K2_per_mol_of_atoms": 1.56, "density_g_per_cm3": 7.29, "volume_Å3_per_atom": 29.32, "magnetic_order": "none", "formation_energy_with_spin_orbit_eV_per_atom": -0.215, "band_gap_with_spin_orbit_eV": 0.0, "states_at_fermi_level_with_spin_orbit_per_eV_per_atom": 0.67, "dimensions_of_bonding": 3, "is_polar": false, "nearest_neighbours_Å": {"La–Co": 2.65, "La–Ir": 2.86}, "neighbours": {"La1": "3 Co (1 at 2.65 and 2 at 2.91 Å), 1 Ir at 2.96 Å and 5 La (1 at 3.70, 2 at 3.90 and 2 at 3.97 Å)", "La2": "2 Co at 2.66 Å, 1 Ir at 2.90 Å and 11 La (1 at 3.56 and 10 at 4.00 to 4.23 Å)", "La3": "2 Ir at 2.86 and 2.90 Å, 2 Co at 2.89 and 2.91 Å and 11 La at 3.90 to 4.17 Å", "Co1": "6 La (2 at 2.65 and 4 at 2.91 Å)", "Co2": "6 La (2 at 2.66, 2 at 2.89 and 2 at 2.91 Å) [octahedron, angles 79 to 99°]", "Ir": "6 La (2 at 2.86, 3 at 2.90 and 1 at 2.96 Å)"}, "shortest_distances_of_other_pairs_Å": {"Co–Ir": 3.33, "Co–Co": 3.94}, "lowest_mixture_of_other_formulas": [{"formula": "La5Ir2", "space_group": "C2/c", "share_of_atoms": 0.538, "formation_energy_eV_per_atom": -0.608, "structure_is_from": "the Materials Project"}, {"formula": "LaCo", "space_group": "P6_3/mmc", "share_of_atoms": 0.462, "formation_energy_eV_per_atom": -0.07, "structure_is_from": "our own calculations"}], "energy_above_that_mixture_meV_per_atom": 131}, "notes_on_the_results": {"notes": ["No lower state came from starting with parallel or opposed spins."]}, "run_times": {"relaxation_and_ground_state": ["The learned potential PET-OMat, first guess at the structure, which DFT may not use (13 atoms): 8 s on 4 vCPUs (AMD EPYC).", "Our DFT code, r²SCAN single point (13 atoms, 30 k-points, spin-polarised): 70 s on 4 vCPUs (AMD EPYC).", "Our DFT code, r²SCAN single point, 12 runs: from 6 s (13 atoms, 120 k-points, light settings) to 77 s (26 atoms, 72 k-points, spin-polarised, light settings) on 16 vCPUs (AMD EPYC), summing to 6.1 min.", "Our DFT code, r²SCAN relaxation (13 atoms, 96 k-points, 7 steps): 42 s on 16 vCPUs (Intel Xeon).", "Our DFT code, r²SCAN single point with band energies (13 atoms, 120 k-points, bands at 179 k-points): 39 s on 16 vCPUs (AMD EPYC).", "Our DFT code, r²SCAN single point with density of states (13 atoms, 50 k-points, 400-point k-mesh for the density of states): 25 s on 16 vCPUs (AMD EPYC).", "Our DFT code, r²SCAN+SOC single point with density of states (13 atoms, 50 k-points, 400-point k-mesh for the density of states): 72 s on 16 vCPUs (AMD EPYC).", "Together these used 2.5 vCPU-hours."]}}